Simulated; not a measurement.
{"formula": "Bi2Te2S", "space_group": "R-3m", "property": "point defect", "of": {"defect": "Sn on Bi's site"}, "method": {"name": "r²SCAN+rVV10 supercell at one k-point, searched from several starting structures in PBEsol, corrected for its size, and set against HSE06's band edges", "program": "VASP 6.6.1, with our DFT code for the band edges and the permittivity, and pydefect 0.10.1 for the correction", "known_error": "Twenty donors' levels were 0.15 eV from measured ones on average, but the seven deeper than 0.1 eV were 0.4 off and the worst 1.4; formation energies were 0.5 eV off for Schottky and Frenkel pairs, nearly all in halides, and a like calculation of neutral oxygen vacancies was 0.8 eV off."}, "notes": ["Charges from +1 to −1 were calculated, in a supercell of 50 atoms whose images lie 11.3 Å apart. There, at one mean-value k-point, away from Γ, VASP relaxed seven defect structures with PBEsol, and then, with r²SCAN+rVV10, the best at each charge that the defect held. A relaxation stops, often at its first step in the second functional, once it is predicted to gain under 4 meV more in the first or 8 meV in the second, and that gain is counted. One that runs out of steps may have up to 50 meV left. The size correction (after Kumagai and Oba) uses a static permittivity of 16 to 84 by axis.", "Only the nearest neighbours are listed, so longer bonds may be left out.", "The remaining notes are on the crystal's structure and ground state.", "The ground state's two gaps alone don't show whether spin–orbit coupling has inverted the bands.", "Without spin–orbit coupling, the gap in r²SCAN+rVV10 of a compound of Pb, Bi or Po can be far wider than the real one, as it is in PbTe and Bi₂Te₃.", "With spin–orbit coupling a gap in r²SCAN+rVV10 is usually too narrow, unless the bands are inverted, so it needn't be nearer the real one than the gap without."], "caution": "The crystal's structure or ground state is in some doubt; see the notes after the results.", "structure": {"cell": {"a": 4.256, "c": 30.538}, "sites": [["Bi", "6c", 0, 0, 0.3901], ["Te", "6c", 0, 0, 0.2185], ["S", "3a", 0, 0, 0]], "relaxed_in": "r²SCAN+rVV10", "starting_structure": "a measured one from the Crystallography Open Database"}, "values": {"host_band_gap_eV": 0.78, "stable_charges": [1, -1], "further_charges_may_be_stable": true, "transition_levels": [{"charges": "+1/-1", "above_valence_band_eV": 0.39, "below_conduction_band_eV": 0.39}], "formation_energy_with_fermi_level_at_valence_band_top_eV": {"+1": 0.04, "0": 0.51, "-1": 0.82}, "formation_energy_with_fermi_level_in_mid_gap_eV": 0.43, "growth_for_these_energies": {"favours_the_defect": "most", "chemical_potentials_from_elements_at_0_K_eV": {"Sn": -0.52, "Bi": -0.43}, "in_equilibrium_with": ["solid Bi₂Te₃ from the Materials Project", "solid Sn₂S₃ from the Materials Project"]}, "capture_of_a_carrier": {"charge_before": 0, "captures": "electron", "zero_phonon_line_eV": 0.47, "relaxation_energy_eV": 0.22, "mean_phonon_energy_meV": 18, "huang_rhys_factor": 12.0, "classical_barrier_to_nonradiative_capture_eV": 0.07, "emission_peak_if_radiative_eV": null, "emission_width_at_300_K_eV": null}}, "ground_state": {"method": "r²SCAN+rVV10", "program": "our DFT code", "energy_above_hull_meV_per_atom": 0, "magnetic_order": "none"}, "notes_on_the_results": {"notes": ["Aligned by the mean electrostatic potential, HSE06's valence-band top lies 0.16 eV below r²SCAN+rVV10's, and its conduction-band bottom 0.05 eV above r²SCAN+rVV10's, whose gap is 0.57 eV with the supercell's settings. These values leave out spin–orbit coupling, which narrows the ground state's gap by 0.41 eV. Unless it is said below, a deep level stays put while those edges move, so its depth changes by that edge's shift.", "The level (+1/−1) takes more than one electron at once, but there the charge 0 lies 0.08 eV higher, so near that a negative U isn't shown.", "At a charge of −1, it has 3 Te at 3.03 to 3.06 Å and 3 S at 3.03 to 3.06 Å, where Bi had 3 S at 3.01 Å and 3 Te at 3.03 Å. At a charge of +1, it has 3 S at 2.66 to 2.69 Å and 3 Te at 2.95 to 2.98 Å, where Bi had 3 S at 3.01 Å and 3 Te at 3.03 Å.", "At a charge of 0 the defect can capture an electron from the conduction-band bottom, which frees 0.47 eV. The atoms then move, by 2.6 amu^½ Å in mass-weighted distance, and give 0.22 eV to phonons, so the emission peaks at 0.25 eV. Of that relaxation, 0.07 eV is the correction for the cell's size, mostly for the ions' polarisation beyond it. The motion and its forces are only those within the cell. By the forces that set off that motion, the phonons' mean energy is 18 meV, and so the Huang–Rhys factor is 12. That makes the band 0.15 eV wide at half its height in the cold, and 0.26 eV at 300 K. The two states' parabolas cross 0.07 eV up, which is the classical barrier to capture without light. Any error in HSE06's gap passes into these energies. This capture is at the level (0/−1), 0.31 eV above the valence-band top and 0.47 eV below the conduction-band bottom. That isn't among the levels above, since the state at a charge of 0 misses being stable by 0.08 eV where it comes nearest. In that state, with one unpaired electron and 44% of the atoms' spin on one Sn and two Te, it has 3 S at 2.91 Å and 3 Te at 2.98 to 3.02 Å, where Bi had 3 S at 3.01 Å and 3 Te at 3.03 Å. Stiff modes rule the phonons' mean energy, so the Huang–Rhys factor is a lower bound. By these energies so much of what the capture frees goes to phonons that it would hardly give light, so its peak and width are only for information. In our tests in GaN, this method's emission peaks were 0.15 to 0.9 eV too low.", "The remaining notes are on the crystal's structure and ground state.", "Learned potentials relaxed some other structures of this formula and put them higher, and DFT didn't calculate them, so one may still be lower."]}, "run_times": {"this_property": ["Our DFT code, r²SCAN single point, 2 runs (5 atoms): 3 s (64 k-points) and 5 s (338 k-points) on 4 vCPUs (AMD EPYC).", "Our DFT code, r²SCAN single point with band energies, 3 runs (5 atoms): from 3 s (169 k-points, bands at 3 k-points) to 6 s (169 k-points, bands at 88 k-points) on 4 vCPUs, summing to 14 s.", "Our DFT code, HSE06 single point with band energies (5 atoms, 100 k-points, bands at 3 k-points): 28 s on 16 vCPUs (AMD EPYC).", "Our DFT code, r²SCAN DFPT Γ-point phonons, permittivity and Born charges with their ground state (5 atoms, 338 k-points, further k-points of its own for the field's response): 2.3 min on 4 vCPUs (Intel Xeon 6975P-C).", "pydefect, finite-size charge corrections, 8 runs: 2 s each on 4 vCPUs (Intel Xeon), summing to 16 s.", "Its runs, timed or not, include those on the perfect crystal, and any on an element, but not those behind its hull of competing phases."]}}